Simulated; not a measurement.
{"formula": "Ca2ZnBiAs", "space_group": "P2_1/m", "property": "infrared spectrum", "method": {"name": "r²SCAN+rVV10, from the harmonic vibrations at Γ and the Born charges, with the response to a field in r²SCAN", "program": "dft", "known_error": "In our tests of r²SCAN on 200 measured infrared and Raman lines of 41 crystals, half of the frequencies were within 1.6% and nine in ten within 7%, soft ones worst, but no intensity was compared with a measurement."}, "notes": ["By symmetry, the optical modes are 10Ag + 5Bg, seen in Raman spectra alone; and 4Au + 8Bu, seen in infrared spectra alone.", "Only a few kinds of bond are examined in naming a mode's motion, so it may also stretch others.", "The lines are at their harmonic, transverse frequencies. Stability away from Γ wasn't calculated. Intensities are areas, averaged over directions and for a mole of the formula as it's written. A relative one has the largest as 100, and is null where symmetry forbids the line. Brackets give the direction of the field that is absorbed. Only the main shares of the kinetic energy are given.", "The values leave out spin–orbit coupling.", "The remaining notes are on the crystal's structure and ground state.", "Without spin–orbit coupling, the gap in r²SCAN+rVV10 of a compound of Pb, Bi or Po can be far wider than the real one, as it is in PbTe and Bi₂Te₃.", "With spin–orbit coupling a gap in r²SCAN+rVV10 is usually too narrow, so it needn't be nearer the real one than the gap without."], "caution": "Some of these results are doubtful; see the notes after them.", "values": {"infrared_active_lines": 12, "strongest_line_cm-1": 188, "its_intensity_km_per_mol": 393, "total_intensity_km_per_mol": 1549, "highest_polar_longitudinal_frequency_cm-1": 287, "lines": [{"frequency_cm-1": 34, "symmetry": "Ag", "relative_intensity": null, "raman_active": true, "kinetic_energy": "Bi 63%, As 20%"}, {"frequency_cm-1": 41, "symmetry": "Ag", "relative_intensity": null, "raman_active": true, "kinetic_energy": "Bi 53%, Zn 33%"}, {"frequency_cm-1": 46, "symmetry": "Bg", "relative_intensity": null, "raman_active": true, "kinetic_energy": "Bi 71%, Zn 25%"}, {"frequency_cm-1": 68, "symmetry": "Bg", "relative_intensity": null, "raman_active": true, "kinetic_energy": "As 55%, Ca 40%"}, {"frequency_cm-1": 74, "symmetry": "Au (∥ b)", "relative_intensity": 2, "raman_active": false, "kinetic_energy": "As 38%, Ca 26%, Bi 24%"}, {"frequency_cm-1": 75, "symmetry": "Ag", "relative_intensity": null, "raman_active": true, "kinetic_energy": "Zn 54%, Bi 25%, Ca 18%"}, {"frequency_cm-1": 76, "symmetry": "Bu (⊥ b)", "relative_intensity": 4, "raman_active": false, "kinetic_energy": "Zn 44%, Bi 42%"}, {"frequency_cm-1": 85, "symmetry": "Bu (⊥ b)", "relative_intensity": 16, "raman_active": false, "kinetic_energy": "Ca 50%, Zn 29%, As 15%"}, {"frequency_cm-1": 97, "symmetry": "Ag", "relative_intensity": null, "raman_active": true, "kinetic_energy": "As 42%, Bi 31%, Ca 26%"}, {"frequency_cm-1": 102, "symmetry": "Bu (⊥ b)", "relative_intensity": 35, "raman_active": false, "kinetic_energy": "Ca 45%, Bi 31%"}, {"frequency_cm-1": 103, "symmetry": "Bu (⊥ b)", "relative_intensity": 0, "raman_active": false, "kinetic_energy": "Ca 50%, As 27%, Bi 19%"}, {"frequency_cm-1": 114, "symmetry": "Ag", "relative_intensity": null, "raman_active": true, "kinetic_energy": "Ca 65%, Zn 16%"}, {"frequency_cm-1": 127, "symmetry": "Ag", "relative_intensity": null, "raman_active": true, "kinetic_energy": "Ca 47%, As 22%, Zn 18%"}, {"frequency_cm-1": 147, "symmetry": "Au (∥ b)", "relative_intensity": 13, "raman_active": false, "kinetic_energy": "Ca 91%"}, {"frequency_cm-1": 154, "symmetry": "Bg", "relative_intensity": null, "raman_active": true, "kinetic_energy": "Ca 87%"}, {"frequency_cm-1": 157, "symmetry": "Bg", "relative_intensity": null, "raman_active": true, "kinetic_energy": "Zn 64%, Bi 23%", "motion": "stretches Zn–Bi"}, {"frequency_cm-1": 157, "symmetry": "Au (∥ b)", "relative_intensity": 29, "raman_active": false, "kinetic_energy": "Zn 67%, Bi 24%", "motion": "stretches Zn–Bi"}, {"frequency_cm-1": 160, "symmetry": "Ag", "relative_intensity": null, "raman_active": true, "kinetic_energy": "Ca 65%, Zn 22%"}, {"frequency_cm-1": 178, "symmetry": "Bu (⊥ b)", "relative_intensity": 29, "raman_active": false, "kinetic_energy": "Ca 51%, Zn 25%, As 19%"}, {"frequency_cm-1": 188, "symmetry": "Bu (⊥ b)", "relative_intensity": 100, "raman_active": false, "kinetic_energy": "Ca 57%, As 41%"}, {"frequency_cm-1": 194, "symmetry": "Ag", "relative_intensity": null, "raman_active": true, "kinetic_energy": "Ca 63%, As 34%"}, {"frequency_cm-1": 199, "symmetry": "Au (∥ b)", "relative_intensity": 92, "raman_active": false, "kinetic_energy": "Ca 57%, As 43%"}, {"frequency_cm-1": 202, "symmetry": "Ag", "relative_intensity": null, "raman_active": true, "kinetic_energy": "Ca 88%"}, {"frequency_cm-1": 205, "symmetry": "Bg", "relative_intensity": null, "raman_active": true, "kinetic_energy": "Ca 58%, As 41%"}, {"frequency_cm-1": 222, "symmetry": "Bu (⊥ b)", "relative_intensity": 2, "raman_active": false, "kinetic_energy": "Ca 98%"}, {"frequency_cm-1": 267, "symmetry": "Bu (⊥ b)", "relative_intensity": 72, "raman_active": false, "kinetic_energy": "Zn 52%, As 45%", "motion": "stretches Zn–As"}, {"frequency_cm-1": 278, "symmetry": "Ag", "relative_intensity": null, "raman_active": true, "kinetic_energy": "Zn 48%, As 44%", "motion": "stretches Zn–As"}]}, "structure": {"cell": {"a": 7.471, "b": 4.366, "c": 8.913, "beta": 105.8}, "sites": [["Ca", "2e", 0.1857, 0.25, 0.3964], ["Ca", "2e", 0.2244, 0.25, 0.9764], ["Zn", "2e", 0.511, 0.25, 0.7321], ["Bi", "2e", 0.7073, 0.25, 0.302], ["As", "2e", 0.8354, 0.25, 0.8213]], "relaxed_in": "r²SCAN+rVV10", "starting_structure": "a calculated one from the Alexandria database"}, "ground_state": {"method": "r²SCAN+rVV10", "program": "dft", "energy_above_hull_meV_per_atom": 63, "magnetic_order": "none"}, "notes_on_the_results": {"notes": ["The second strongest line, at 199 cm⁻¹, is 92% as strong as the strongest, so a small error could make them change places.", "The Born charges, as means over directions and each element's atoms, are 2.39 for Ca, 1.39 for Zn, −2.88 for Bi and −3.29 for As. A line's dipole needn't follow from the mean Born charges, since their principal values run from −0.22 to 2.42 for Zn, from −3.96 to −1.95 for Bi and from −4.11 to −2.76 for As."]}, "run_times": {"this_property": ["r²SCAN+rVV10 finite-difference Γ-point phonons with their ground state (10 atoms, 140 k-points): 86 s on 16 vCPUs (AMD EPYC).", "r²SCAN DFPT permittivity and Born charges with their ground state (10 atoms, 140 k-points, further k-points of its own for the field's response): 3.4 min on 16 vCPUs (AMD EPYC).", "Together these used 77 vCPU-minutes."]}}